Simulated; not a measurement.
{"material": "amorphous SiO₂/largely crystalline HfO₂ with an oxide layer of 75% P and 25% La", "family": "dipole layers between amorphous silica and largely crystalline hafnia", "design": {"dopant": "La", "codopant": "P", "share": 75}, "added_cations_1e14_per_cm2": {"La": 1.81, "P": 5.44}, "method": "Learned potentials made this structure. NEP89 quenched the two films, and PET-MAD relaxed them, and then, with every mass set to 25 u, melted the middle of the stack at 5000 K, held it at 3200 K for 4.5 ps, cooled it to 1400 K in 9 ps and then to 100 K, and relaxed it. r²SCAN at 500 eV (PAW, Γ point, dipole correction) then relaxed it for up to 12 steps, towards 0.12 eV/Å. Atoms tagged 0 stayed where the potentials put them, and those tagged 2 moved as one body. The undoped stacks' and crystalline oxides' values were calculated beforehand in the DFT code, with the same PAW files. A threshold shift is the vacuum step of a blank, which is the same stack with a layer of HfO₂, less this stack's. In trials with P alone, no chain of bonds joined the silica to the hafnia in 3 of 16 cells. The shift of such a cell is that of two separate faces with the oxide between them, and not of a bonded gate stack.", "check_against_measurements": "This method missed its check: for six elements, differences between mean shifts were 0.32 V off, where 0.25 was allowed and predicting no change gives 0.44. That supports a large change's direction, and not its size. The other quantities are unchecked. No measured shift was compared for P.", "limits": "There is no silicon channel, gate metal or fixed charge, and the layer was put at the interface by hand. The potentials have no explicit long-range electrostatics. PET-MAD's energies favour large dipoles more than r²SCAN's do, so it probably exaggerates differences between layers. The slab's free faces can set its gap. The melt's height is fixed by an assumed volume for each oxide, which the added thickness mostly repeats.", "note": "This is one small glass. Its step scatters from glass to glass by 0.6 to 1.2 V, depending on the layer, so only the mean of many is a prediction. A state's shares are as the DFT code divides it among the atoms, and another division would give other shares.", "zero_of_the_shifts": "The blank only adds HfO₂ to HfO₂, which should shift nothing, yet its vacuum step lies 0.26 ± 0.05 V from that of the stack with no layer, for an unknown cause. So the zero of these shifts is unsure by about that much, and those from the blank were mostly more negative than the measured ones.", "threshold_shift_of_all_cells_V": {"mean": -0.51, "standard_error": 0.103, "cells": 127, "mean_from_the_stack_with_no_layer": -0.246}, "r2SCAN": {"vacuum_step_hafnia_less_silica_eV": -1.872, "slab_gap_eV": 3.748, "highest_filled_state_shares": {"Si": 0.0, "O": 0.96, "Hf": 0.04, "P": 0.0, "La": 0.0}, "lowest_empty_state_shares": {"Si": 0.0, "O": 0.05, "Hf": 0.01, "P": 0.0, "La": 0.94}, "threshold_shift_V": -0.529, "largest_force_left_eV_per_angstrom": 0.07, "dopants": {"La": {"effective_coordination_number": 4.78, "oxygen_bond_angstrom": 2.396, "share_of_its_oxygens_on_Si": 0.2, "share_of_its_oxygens_on_Hf": 0.6}, "P": {"effective_coordination_number": 3.97, "oxygen_bond_angstrom": 1.538, "share_of_its_oxygens_on_Si": 0.04, "share_of_its_oxygens_on_Hf": 0.83}}, "Si_O_Si_bridges": 44, "oxygens_on_one_Si": 8, "O_O_bonds": 0}, "structure_from_the_learned_potentials": {"cell_angstrom": [10.5, 10.5, 30.0], "elements": "Si O O O O O Si Si Si O O Si O O O O Si O Si O O Si Si O O O Si O O Si O O Si Si O Si O Si O O Si Si Si O O O O O Si O O O O O O O O O Si O O O Si O Si O Si O O O Si O Hf Hf Hf O O O O O O O O O O O O Hf Hf Hf O O Hf Hf Hf O Hf Hf O Hf Hf O O O O O Hf O O O Hf Hf O Hf O O O Hf O Hf O O O O O O O O Hf O O O O O O Hf Hf Hf O Hf O O O O O O O O O O O P P O La La P O P O O P O O O P O O O O", "tags": "11100010111010010101100000010100011110001100100101010010101101101001010122221122211221111112112221212121112211112111221221111222221221212221112211111111111111111111111111", "positions_angstrom": [[9.692, 6.086, 11.021], [9.028, 5.302, 9.778], [7.162, 8.685, 12.528], [1.648, 9.165, 5.559], [3.771, 7.743, 5.181], [7.476, 1.032, 5.822], [2.727, 0.804, 11.578], [8.667, 5.42, 8.235], [4.962, 3.091, 14.912], [0.163, 3.406, 13.819], [5.368, 3.643, 11.135], [5.131, 8.196, 5.968], [2.704, 9.909, 10.72], [7.151, 5.95, 8.115], [3.136, 3.356, 7.124], [9.352, 5.02, 12.222], [9.757, 3.975, 6.212], [6.278, 6.896, 18.617], [4.71, 3.02, 7.096], [5.423, 5.808, 12.686], [2.032, 4.429, 9.198], [0.182, 9.459, 6.175], [2.316, 7.725, 5.877], [6.136, 0.165, 7.844], [9.752, 8.157, 5.837], [8.655, 4.036, 7.401], [6.038, 0.501, 6.284], [3.889, 8.406, 12.474], [9.465, 2.635, 5.407], [1.772, 4.825, 10.744], [4.958, 1.707, 6.158], [1.26, 6.576, 5.458], [10.224, 6.617, 6.022], [3.862, 8.769, 10.852], [6.117, 1.215, 10.321], [5.008, 2.389, 10.198], [3.494, 1.906, 10.659], [5.891, 5.716, 7.126], [1.317, 1.88, 8.426], [0.708, 3.971, 6.93], [6.32, 10.327, 9.489], [4.568, 4.548, 12.234], [0.189, 0.71, 8.584], [9.818, 6.382, 7.594], [9.361, 10.036, 12.251], [0.458, 9.828, 7.751], [9.933, 0.17, 5.459], [5.208, 9.343, 10.158], [9.016, 1.282, 6.175], [1.896, 5.48, 15.658], [6.062, 6.858, 5.952], [10.274, 0.405, 10.066], [9.345, 1.273, 7.796], [4.539, 5.926, 8.018], [3.51, 7.518, 9.877], [2.402, 7.455, 7.487], [9.115, 7.588, 11.16], [9.585, 5.311, 5.284], [10.123, 3.579, 12.341], [3.13, 4.979, 11.587], [4.741, 8.423, 7.539], [2.138, 7.919, 15.193], [10.151, 0.824, 11.601], [5.104, 2.772, 8.64], [8.288, 8.978, 11.446], [5.697, 9.625, 5.461], [1.774, 3.389, 7.995], [0.822, 6.155, 10.863], [5.662, 4.224, 6.526], [4.286, 3.598, 13.549], [3.788, 7.325, 8.294], [7.73, 9.651, 10.034], [4.444, 4.579, 24.379], [7.944, 9.831, 24.397], [6.194, 1.914, 23.283], [7.944, 0.799, 23.005], [6.878, 6.019, 15.918], [7.612, 0.442, 19.334], [6.196, 8.537, 24.767], [4.445, 3.326, 22.794], [7.948, 8.58, 22.812], [8.439, 7.821, 15.327], [6.539, 9.361, 17.531], [6.192, 5.726, 24.812], [6.191, 0.48, 24.818], [4.032, 6.704, 16.318], [4.842, 4.094, 16.143], [0.384, 4.153, 15.585], [5.263, 0.233, 16.529], [4.304, 3.928, 20.772], [4.353, 3.045, 19.004], [4.444, 0.798, 22.997], [0.999, 3.316, 20.715], [1.453, 9.428, 20.996], [4.444, 9.833, 24.394], [0.944, 0.8, 22.998], [0.944, 4.58, 24.385], [8.881, 4.69, 18.666], [4.446, 8.578, 22.811], [3.105, 9.478, 14.073], [7.942, 4.578, 24.383], [2.06, 7.579, 20.696], [2.694, 0.483, 24.815], [8.959, 9.749, 17.77], [7.697, 8.553, 19.686], [2.983, 10.318, 20.298], [2.696, 7.169, 23.292], [9.69, 3.287, 24.758], [0.32, 4.929, 19.626], [1.658, 2.496, 16.002], [3.211, 1.348, 19.124], [5.346, 5.453, 17.486], [9.697, 8.539, 24.768], [9.854, 1.102, 19.1], [0.272, 0.69, 17.09], [2.795, 0.559, 17.189], [7.945, 6.054, 22.999], [9.693, 1.917, 23.286], [9.952, 3.886, 17.242], [9.696, 7.17, 23.293], [2.696, 5.727, 24.812], [5.057, 0.762, 18.466], [10.051, 1.975, 21.074], [2.49, 4.826, 21.01], [6.763, 4.285, 18.417], [2.695, 3.287, 24.75], [0.939, 3.327, 22.801], [9.695, 0.482, 24.819], [2.694, 1.916, 23.281], [7.944, 3.327, 22.797], [2.866, 2.353, 21.058], [9.694, 5.727, 24.813], [0.946, 6.052, 22.998], [1.212, 2.074, 19.079], [0.944, 8.577, 22.811], [2.094, 6.1, 19.449], [0.944, 9.834, 24.393], [6.195, 7.169, 23.291], [6.193, 3.285, 24.752], [6.486, 2.297, 19.058], [6.169, 7.071, 21.111], [5.978, 2.602, 20.948], [4.445, 6.052, 22.994], [2.694, 8.539, 24.765], [4.484, 1.628, 15.372], [7.006, 0.309, 15.097], [1.898, 7.009, 17.596], [0.872, 3.607, 11.305], [1.51, 0.096, 15.071], [8.265, 6.161, 20.061], [6.642, 2.847, 14.609], [8.39, 6.408, 15.971], [1.58, 1.023, 16.329], [8.893, 1.867, 15.352], [9.403, 9.948, 15.368], [6.006, 7.486, 13.957], [7.638, 9.614, 18.535], [9.339, 2.191, 11.927], [7.398, 1.787, 15.449], [8.833, 6.391, 17.436], [1.185, 1.005, 12.086], [7.058, 7.082, 19.902], [6.802, 1.832, 16.891], [10.417, 9.928, 20.016], [3.498, 0.549, 12.963], [2.505, 6.798, 16.18], [8.557, 2.71, 19.122], [3.986, 5.545, 19.073], [4.619, 9.29, 15.225], [9.298, 5.489, 15.155]]}, "structure_after_r2SCAN": {"cell_angstrom": [10.5, 10.5, 30.0], "elements": "Si O O O O O Si Si Si O O Si O O O O Si O Si O O Si Si O O O Si O O Si O O Si Si O Si O Si O O Si Si Si O O O O O Si O O O O O O O O O Si O O O Si O Si O Si O O O Si O Hf Hf Hf O O O O O O O O O O O O Hf Hf Hf O O Hf Hf Hf O Hf Hf O Hf Hf O O O O O Hf O O O Hf Hf O Hf O O O Hf O Hf O O O O O O O O Hf O O O O O O Hf Hf Hf O Hf O O O O O O O O O O O P P O La La P O P O O P O O O P O O O O", "tags": "11100010111010010101100000010100011110001100100101010010101101101001010122221122211221111112112221212121112211112111221221111222221221212221112211111111111111111111111111", "positions_angstrom": [[9.722, 6.105, 11.005], [9.04, 5.315, 9.775], [7.19, 8.696, 12.485], [1.648, 9.165, 5.559], [3.771, 7.743, 5.181], [7.476, 1.032, 5.822], [2.759, 0.819, 11.549], [8.667, 5.42, 8.235], [5.099, 3.063, 14.811], [0.252, 3.405, 13.745], [5.394, 3.663, 11.093], [5.131, 8.196, 5.968], [2.744, 9.919, 10.7], [7.151, 5.95, 8.115], [3.136, 3.356, 7.124], [9.379, 5.034, 12.205], [9.757, 3.975, 6.212], [6.507, 6.914, 18.491], [4.71, 3.02, 7.096], [5.441, 5.788, 12.677], [2.056, 4.448, 9.176], [0.182, 9.459, 6.175], [2.316, 7.725, 5.877], [6.136, 0.165, 7.844], [9.752, 8.157, 5.837], [8.655, 4.036, 7.401], [6.038, 0.501, 6.284], [3.961, 8.412, 12.439], [9.465, 2.635, 5.407], [1.794, 4.836, 10.718], [4.958, 1.707, 6.158], [1.26, 6.576, 5.458], [10.224, 6.617, 6.022], [3.901, 8.774, 10.826], [6.11, 1.206, 10.33], [5.017, 2.391, 10.189], [3.488, 1.938, 10.626], [5.891, 5.716, 7.126], [1.317, 1.88, 8.426], [0.708, 3.971, 6.93], [6.34, 10.335, 9.479], [4.586, 4.539, 12.201], [0.189, 0.71, 8.584], [9.818, 6.382, 7.594], [9.39, 10.053, 12.254], [0.458, 9.828, 7.751], [9.933, 0.17, 5.459], [5.245, 9.323, 10.122], [9.016, 1.282, 6.175], [2.143, 5.484, 15.514], [6.062, 6.858, 5.952], [10.295, 0.401, 10.068], [9.345, 1.273, 7.796], [4.539, 5.926, 8.018], [3.514, 7.518, 9.875], [2.402, 7.455, 7.487], [9.171, 7.618, 11.146], [9.585, 5.311, 5.284], [10.147, 3.59, 12.294], [3.137, 4.973, 11.587], [4.741, 8.423, 7.539], [2.316, 7.925, 15.076], [10.181, 0.838, 11.593], [5.104, 2.772, 8.64], [8.323, 8.998, 11.424], [5.697, 9.625, 5.461], [1.774, 3.389, 7.995], [0.85, 6.168, 10.852], [5.662, 4.224, 6.526], [4.338, 3.552, 13.49], [3.788, 7.325, 8.294], [7.767, 9.68, 10.02], [4.743, 4.754, 24.243], [8.243, 10.007, 24.261], [6.492, 2.09, 23.146], [8.243, 0.975, 22.869], [7.123, 6.014, 15.794], [7.814, 0.456, 19.246], [6.494, 8.712, 24.63], [4.744, 3.501, 22.658], [8.246, 8.756, 22.676], [8.632, 7.876, 15.244], [6.76, 9.375, 17.449], [6.49, 5.901, 24.676], [6.489, 0.656, 24.682], [4.264, 6.715, 16.151], [5.048, 4.095, 16.025], [0.608, 4.189, 15.461], [5.469, 0.216, 16.438], [4.581, 4.031, 20.618], [4.626, 3.109, 18.86], [4.743, 0.974, 22.861], [1.281, 3.42, 20.58], [1.715, 9.54, 20.846], [4.742, 10.008, 24.258], [1.242, 0.975, 22.862], [1.242, 4.756, 24.248], [9.119, 4.714, 18.538], [4.745, 8.754, 22.674], [3.262, 9.507, 14.018], [8.241, 4.754, 24.246], [2.305, 7.698, 20.528], [2.993, 0.658, 24.679], [9.18, 9.843, 17.626], [8.03, 8.542, 19.504], [3.258, 10.44, 20.226], [2.994, 7.344, 23.155], [9.989, 3.462, 24.622], [0.578, 5.0, 19.473], [1.901, 2.542, 15.863], [3.458, 1.433, 19.007], [5.587, 5.453, 17.351], [9.996, 8.714, 24.632], [10.118, 1.203, 18.954], [0.452, 0.812, 16.972], [2.959, 0.59, 17.116], [8.243, 6.23, 22.863], [9.992, 2.093, 23.15], [10.162, 3.897, 17.1], [9.994, 7.345, 23.156], [2.994, 5.903, 24.676], [5.272, 0.796, 18.357], [10.322, 2.113, 20.947], [2.765, 4.944, 20.885], [7.011, 4.301, 18.252], [2.994, 3.462, 24.614], [1.238, 3.502, 22.664], [9.994, 0.657, 24.683], [2.993, 2.091, 23.144], [8.242, 3.502, 22.661], [3.152, 2.477, 20.924], [9.992, 5.902, 24.676], [1.244, 6.227, 22.862], [1.474, 2.178, 18.945], [1.243, 8.753, 22.674], [2.342, 6.178, 19.327], [1.243, 10.009, 24.257], [6.493, 7.345, 23.154], [6.492, 3.46, 24.615], [6.721, 2.322, 18.923], [6.439, 7.195, 20.976], [6.246, 2.707, 20.816], [4.744, 6.227, 22.858], [2.993, 8.715, 24.628], [4.644, 1.608, 15.314], [7.144, 0.288, 14.981], [2.142, 7.027, 17.456], [0.875, 3.614, 11.238], [1.676, 0.123, 15.003], [8.469, 6.147, 19.943], [6.763, 2.807, 14.453], [8.623, 6.454, 15.859], [1.779, 1.085, 16.231], [9.033, 1.841, 15.154], [9.611, 9.988, 15.232], [6.099, 7.444, 13.926], [7.883, 9.657, 18.416], [9.359, 2.202, 11.897], [7.544, 1.768, 15.295], [9.054, 6.42, 17.325], [1.217, 0.999, 12.083], [7.31, 7.121, 19.756], [7.009, 1.847, 16.758], [10.689, 10.035, 19.859], [3.585, 0.585, 12.903], [2.733, 6.803, 16.038], [8.777, 2.735, 18.995], [4.222, 5.587, 18.923], [4.781, 9.292, 15.156], [9.569, 5.577, 15.043]]}, "run_times": ["melt and quench of 2 cells with the learned potential PET-MAD, 64 runs (170 atoms): 2,454 to 5,757 s each on 4 vCPUs (AMD EPYC, Intel Xeon).", "r²SCAN relaxation, 128 runs (170 atoms): 108 to 1,222 s each on 16 vCPUs (AMD EPYC, Intel Xeon).", "HSE06 single point, 4 runs (170 atoms): 408 to 921 s each on 16 vCPUs (AMD EPYC, Intel Xeon)."]}